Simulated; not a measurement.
{"step": "MoCl3* → MoCl2* + Cl*", "face": "tetragonal MoSi₂(110)", "about": "Part of a network of reactions for the thermal atomic layer deposition of MoSi2 on itself. The slab was cut from the crystal at rev-vdW-DF2's lattice (a = 3.215, c = 7.867 Å), and is 6.8 Å thick, with its lowest 50% of atoms held and Mo and Si outermost. In rev-vdW-DF2 its surface energy is 8% above that of the lowest face that was tried, (112), at chemical potentials midway between those of the film's equilibria with its two neighbouring solids. In rev-vdW-DF2's tests of this slab with Cl, CO and an adatom, a finer k-mesh than the energies' moved an energy of adsorption by up to 0.005 eV (0.2%), a wider cell (where the site was the same) by 0.007 eV (0.3%), and more held layers by 0.04 eV (2.1%), where the percentages are of those energies' mean size. The film is taken to be this form of the crystal, though it may grow in another, or be amorphous.", "method": "Plane-wave PAW DFT in our DFT code. rev-vdW-DF2 made the structures and vibrations, from starts that learned potentials proposed, and r²SCAN+rVV10, optB88-vdW and RPBE are single points on those structures. optB88-vdW is close kin to rev-vdW-DF2, so their agreement shows little, and RPBE has no dispersion, so it binds large fragments too weakly. A star marks what is adsorbed. Each fragment is alone in its cell on a clean face, where a film that grows is crowded and rough. Energies are electronic, with no zero-point energy unless they say so. The slab is Mo28Si56, with its lowest 42 atoms held, in a cell of 1.25 nm² by 22.5 Å, with a dipole correction. Its k-mesh is 2×2 shifted for structures and 3×3 for energies, which are extrapolated from a Gaussian smearing of 0.2 eV. Each energy had a search for lower electronic states. rev-vdW-DF2's also tested for a magnet, and the other methods have spin only where it found one. Wavenumbers are with the slab held still, so by the reduced mass the stretch of a bond to one of its atoms is too low, by up to about half where that atom is much the lighter. Reactants and products are each at their lowest found, and apart, from runs that aren't among those timed here. Atoms count as bonded within 1.22 times the sum of their covalent radii plus 0.1 Å, and hollows of different stacking aren't told apart.", "search": "The learned potential PET-MAD began 18 scans and 40 guesses with the bonds half made, and refined the lowest, which it also tried at 24 other places. Another learned potential climbed from 32 copies of the lowest tops. DFT tried 2 of the lowest paths, and a lower one may exist. Moves between sites and conformers are taken to be faster than the step. One calculator jumped between all these structures, which is the likely cause of any warning on its trajectory's energy.", "known_errors": ["Against 15 barriers of small molecules on Ru, Rh, Ir and NiAl, derived from measurements (three are those of functionals that match molecular beams, one of them RPBE), the mean absolute error was 0.41 eV (46% of the mean size) in rev-vdW-DF2, 0.50 (55%) in r²SCAN+rVV10, 0.35 (39%) in optB88-vdW and 0.16 (18%) in RPBE. On average rev-vdW-DF2 put the 7 from the gas 0.56 eV (77%) too low, the 5 splittings on the surface 0.29 eV (31%) too low and the 3 recombinations 0.28 eV (22%) too high. In rev-vdW-DF2, 29 differences between them of over 0.2 eV (0.87 on average) were 58% off, and 86% had the right sign. So rev-vdW-DF2 missed our pass mark (0.2 eV and 25%, with differences under 50% off and 85% right in sign). RPBE met it. Trends between faces are barely tested. No measured case had a halogen, a precursor or a large ligand, or was on Mo or a silicide.", "In all 26 whole reactions that were checked against tabulated enthalpies (of metal halides, carbonyls and RuO₄), all four methods put the way from the gaseous precursor to the film too far uphill, by a mean 1.6 to 1.9 eV a molecule (47% to 57% of the mean size). Their spread doesn't show this error, and how it's shared among the steps is unknown.", "A random 162 steps were searched again on PET-MAD alone, about three times as hard and from another seed. In rev-vdW-DF2 its top was over 0.1 eV lower (about 14% of a typical barrier) in 24, and that much higher in 11. Only 10 of the lower ones were converged saddles that lead to the products, and those were at most 0.5 eV lower.", "As a test of the program alone, VASP made r²SCAN+rVV10 single points on the same structures for 1099 steps of smaller fragments without spin. Its barriers differed from our DFT code's by a mean 0.004 eV (0.6% of their mean size), and by at most 0.03."], "outcome": "On the lowest proposed path DFT found no saddle, and its products relaxed straight back to the reactants. The path may rise further, so the barrier is a lower bound for it. The top is no stationary point: DFT relaxed it with its reacting coordinates held where PET-MAD's path was highest, and with springs on any other bond within the adsorbate that was about to part.", "top_above_the_reactants_eV": {"r²SCAN+rVV10": 0.05, "optB88-vdW": 0.06}, "reaction_energy_eV": {"rev-vdW-DF2": -0.01, "r²SCAN+rVV10": 0.03, "optB88-vdW": -0.03, "RPBE": -0.09, "range": "0.12 eV, of values near zero (0.06 eV without RPBE)", "signs": "too near zero to tell"}, "rates": {"about": "By transition-state theory, at kT/h over the highest in free energy of the top and the two sides, with no tunnelling, diffusion or count of equivalent paths. Where two fragments meet, a constant is per site, and is to be multiplied by both coverages. The adsorbate's atoms vibrate harmonically on a rigid slab, with imaginary modes and those under 50 cm⁻¹ raised to that, which understates the entropy of what is loosely bound.", "°C": [200, 300, 400], "forward": {"rev-vdW-DF2_zero_point_change_to_the_top_eV": -0.01, "rev-vdW-DF2_prefactor_over_the_top_at_300_°C_per_s": "2.3e+12", "log10_rate_constant_per_s": {"rev-vdW-DF2": [11.7, 11.8, 11.9], "r²SCAN+rVV10": [11.8, 11.9, 12.0], "optB88-vdW": [11.8, 11.9, 11.9], "RPBE": [11.7, 11.8, 11.9], "range": [0.1, 0.1, 0.1], "range_without_RPBE": [0.1, 0.1, 0.1]}}, "backward": {"rev-vdW-DF2_zero_point_change_to_the_top_eV": -0.01, "rev-vdW-DF2_prefactor_over_the_top_at_300_°C_per_s": "1.2e+12", "log10_rate_constant_per_s": {"rev-vdW-DF2": [11.3, 11.4, 11.5], "r²SCAN+rVV10": [11.9, 11.9, 12.0], "optB88-vdW": [11.2, 11.4, 11.5], "RPBE": [10.5, 10.8, 11.0], "range": [1.4, 1.1, 1.0], "range_without_RPBE": [0.7, 0.5, 0.5]}}}, "in_rev-vdW-DF2": {"apart": {"MoCl3*": "Mo to 2 Mo and 2 Si; Cl to 1 Mo (×3)", "MoCl2*": "Mo to 2 Mo and 2 Si; Cl to 1 Mo (×2)", "Cl*": "Cl to 1 Mo"}, "along_the_path": {"before": {"eV_against_the_top_on_the_structures_mesh": -0.04, "parting_Mo1–Cl4_Å": 2.65, "bonded": "Mo to 2 Mo and 2 Si; Cl to 1 Mo (×3)"}, "top": {"eV_against_the_top_on_the_structures_mesh": 0.0, "parting_Mo1–Cl4_Å": 2.95, "bonded": "Mo to 2 Mo and 2 Si; Cl to 1 Mo (×3)"}}, "at_the_top": {"bonds_to_the_slab_Å": {"Mo1–Si(s)": [2.38, 2.42], "Mo1–Mo(s)": [2.99, 3.01], "Cl2–Mo(s)": [2.53], "Cl3–Mo(s)": [2.53], "Cl4–Mo(s)": [2.56]}, "own_bonds_Å": {"Mo1–Cl2": 2.38, "Mo1–Cl3": 2.38, "Mo1–Cl4": 2.95}, "bader_charge_e": -1.02, "bader_charges_e": {"Mo1": 0.71, "Cl2": -0.57, "Cl3": -0.57, "Cl4": -0.59}, "work_function_eV": {"clean": 4.45, "with_it": 4.82}, "d_band_centre_of_the_bonded_atoms_when_clean_eV": -0.11, "moment_of_the_cell_μB": 1.53, "largest_move_of_a_slab_atom_Å": 0.24, "wavenumbers_cm-1": "28 65 66 85 88 129 184 188 192 205 289 332", "structure_Å": "Mo1 0.00 0.00 1.92; Cl2 1.65 -1.62 2.51; Cl3 -1.89 1.31 2.51; Cl4 1.88 2.23 2.36; Si(s) -1.08 -1.28 0.17; Si(s) 0.77 0.97 -0.12; Mo(s) -1.81 1.39 -0.02; Mo(s) 1.63 -1.63 -0.02; Mo(s) 2.47 2.85 -0.05"}}, "run_times": ["a search for a fragment's poses with the learned potential PET-MAD (88 atoms): 388 s on 16 vCPUs (AMD EPYC).", "a search for a step's saddles with the learned potential PET-MAD (88 atoms): 532 s on 16 vCPUs (Intel Xeon).", "rev-vdW-DF2 search for a saddle and its ends in our DFT code, with the learned potential PET-MAD choosing the steps (88 atoms): 1,283 s on 16 vCPUs (AMD EPYC).", "rev-vdW-DF2 relaxation of a slab in our DFT code (84 atoms): 23 s on 16 vCPUs (AMD EPYC).", "rev-vdW-DF2 single point on a slab in our DFT code, with a search for lower electronic states, 3 runs (84 to 88 atoms): 35 to 324 s each on 16 vCPUs (AMD EPYC, Intel Xeon).", "r²SCAN+rVV10 single point on a slab in our DFT code, with a search for lower electronic states, 2 runs (84 to 88 atoms): 244 to 251 s each on 16 vCPUs (AMD EPYC, Intel Xeon).", "optB88-vdW single point on a slab in our DFT code, with a search for lower electronic states, 2 runs (84 to 88 atoms): 63 to 392 s each on 16 vCPUs (Intel Xeon).", "RPBE single point on a slab in our DFT code, with a search for lower electronic states, 2 runs (84 to 88 atoms): 101 to 266 s each on 16 vCPUs (Intel Xeon).", "searches for saddles and their ends with a learned potential, and not DFT (88 atoms): 22 s on one shared H100.", "rev-vdW-DF2 force constants of an adsorbate by finite differences in our DFT code (88 atoms): 457 s on 16 vCPUs (AMD EPYC)."]}